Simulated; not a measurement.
{"formula": "ScNbO4", "space_group": "Cmmm", "property": "band gap", "method": {"name": "HSE06, without phonons or spin–orbit coupling, but for the values that name the coupling", "program": "dft", "known_error": "In our tests on 25 oxides of early transition metals to which it gave 2 to 4 eV, HSE06 missed the measured gap, mostly an edge of absorption, by 0.4 eV on average, and was usually too wide."}, "notes": ["Coordinates of k are in the reciprocal axes of the conventional cell."], "structure": {"cell": {"a": 6.654, "b": 6.849, "c": 3.125}, "sites": [["Sc", "2a", 0, 0, 0], ["Nb", "2c", 0.5, 0, 0.5], ["O", "4h", 0.2066, 0, 0.5], ["O", "4i", 0, 0.3132, 0]], "relaxed_in": "r²SCAN", "starting_structure": "a calculated one from the Alexandria database"}, "values": {"band_gap_eV": 3.63, "gap_type": "indirect", "valence_top_at": "Γ", "conduction_bottom_at": "zone-boundary point k = (0, 1, 0)", "least_direct_gap_eV": 3.73, "least_direct_gap_at": "Γ", "band_gap_with_spin_orbit_eV": 3.63}, "measured": ["Measured on ScNbO4 (monoclinic wolframite-type, P2/c): band gap 4.8 eV (powder, UV-vis diffuse reflectance).", "Measured on ScNbO4 (P2/c): optical gap 4.8 eV (from a fit with excitons, not a Tauc plot, at room temperature, by diffuse reflectance, on a powder)."], "ground_state": {"method": "r²SCAN", "program": "dft", "energy_above_hull_meV_per_atom": 58, "band_gap_eV": 2.58, "magnetic_order": "none"}, "notes_on_the_results": {"notes": ["Spin–orbit coupling doesn't change the gap in r²SCAN on this structure, and so is taken not to change HSE06's.", "The remaining notes are on the crystal's structure and ground state.", "The crystal lies 58 meV per atom above another structure of this formula, one from the Materials Project in space group P2/c."]}, "run_times": {"this_property": ["HSE06 single point (6 atoms, 128 k-points): 7 s on 16 vCPUs (AMD EPYC).", "r²SCAN+SOC single point with band energies (6 atoms, 128 k-points, with a search for the band edges over many further k-points): 6 s on 16 vCPUs (AMD EPYC).", "Together these used 3.5 vCPU-minutes.", "Of these, the runs added for a study of the band edges with spin–orbit coupling (methods run: r²SCAN+SOC) used 96 vCPU-seconds.", "A calculation may also rest on runs that weren't added for it."]}}